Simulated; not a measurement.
{"formula": "Ge2Sb2Te5", "space_group": "P-3m1", "property": "orbital make-up of the electronic states", "method": {"name": "r²SCAN+rVV10, with Löwdin's projections of the states", "program": "our DFT code", "known_error": "In our tests on 61 crystals, our DFT code and VASP agreed within 0.05 eV on a centre and 1 point on a share nine times in ten, but another choice of orbitals often changes a share by 10 to 60% of itself, and typically moves a centre by 0.1 eV, or by 0.3 for an early metal's d and 0.7 for a metal's p."}, "notes": ["Our DFT code projects the states on free atoms' orbitals, made orthogonal by Löwdin's method, and our own script averages over energy, so counts and shares are approximate.", "A shell's centre is the mean energy of the middle 80% of its filled states, over all its element's atoms, and its marks are the means around their 10% and 90% points. Its count includes its share of the bonds, so a formally empty shell has one too.", "Energies are from the Fermi level, and states are counted down to −17 eV. A shell may have gaps between its marks, so its centre is a mean and needn't be a level. Weight in a distant band can pull a mark far out, and the centre too.", "Densities of states are of both spins, and are converged to about 5%, except beside narrow peaks and in dips. Those at the Fermi level are averaged over about 0.1 eV, so beside a steep edge they take in its tail.", "The rest of the states lies in shells that aren't named, such as most elements' outer s, or in no orbital, as between the atoms.", "These states are calculated without spin–orbit coupling, which would split Sb 5p and Te 5p."], "caution": "The crystal's structure or ground state is in some doubt; see the notes after the results.", "structure": {"cell": {"a": 4.212, "c": 17.708}, "sites": [["Ge", "2c", 0, 0, 0.3343], ["Sb", "2d", "1/3", "2/3", 0.1138], ["Te", "1a", 0, 0, 0], ["Te", "2d", "1/3", "2/3", 0.4136], ["Te", "2d", "1/3", "2/3", 0.7877]], "relaxed_in": "r²SCAN+rVV10", "starting_structure": "a calculated one from the Materials Project"}, "values": {"filled_shells": {"Ge 4s": {"electrons_per_atom": 1.8, "centre_eV": -7.9, "lower_mark_eV": -11.9, "upper_mark_eV": -1.8}, "Ge 4p": {"electrons_per_atom": 2.3, "centre_eV": null, "lower_mark_eV": null, "upper_mark_eV": -1.6}, "Sb 5s": {"electrons_per_atom": 1.9, "centre_eV": -9.6, "lower_mark_eV": -13.2, "upper_mark_eV": -2.7}, "Sb 5p": {"electrons_per_atom": 2.8, "centre_eV": -4.5, "lower_mark_eV": null, "upper_mark_eV": -2.1}, "Te 5s": {"electrons_per_atom": 1.8, "centre_eV": -11.79, "lower_mark_eV": -13.3, "upper_mark_eV": -7.1}, "Te 5p": {"electrons_per_atom": 4.1, "centre_eV": -3.37, "lower_mark_eV": -7.0, "upper_mark_eV": -1.3}}, "states_at_the_fermi_level_per_eV_per_atom": 0.058, "mean_states_per_eV_per_atom_in_ranges_from_the_fermi_level": {"−1.5 to 0 eV": 0.32, "−0.3 to 0 eV": 0.055, "0 to 0.3 eV": 0.17, "0 to 1.5 eV": 0.5}, "shares_at_the_fermi_level_percent": {"Sb 5p": 50, "Te 5p": 31, "Ge 4p": 8, "Te 5s": 3, "Ge 4s": 3, "the rest": 4}, "states_at_the_fermi_level_per_eV_per_atom_of_its_element": {"Ge 4s": 0.007, "Ge 4p": 0.022, "Sb 5s": 0.001, "Sb 5p": 0.13, "Te 5s": 0.004, "Te 5p": 0.032}}, "ground_state": {"method": "r²SCAN+rVV10", "program": "our DFT code", "energy_above_hull_meV_per_atom": 29, "magnetic_order": "none"}, "notes_on_the_results": {"notes": ["Part of Ge 4p lies far down, among the s bands, which pull its lower mark down to −10.7 eV, and can pull its centre too, which comes out at −4.03 eV, so neither is given as a value.", "Part of Sb 5p lies far down, among the s bands, which pull its lower mark down to −9.9 eV, so that isn't given as a value.", "Within 1.5 eV of the Fermi level the density of states, per eV and atom and averaged over about 0.1 eV, is highest (1.04) at +0.60 eV. It stays above half of that from +0.33 to +1.03 eV. Within 1.5 eV of the Fermi level it is lowest (0.040) at −0.05 eV.", "The remaining notes are on the crystal's structure and ground state.", "Another structure of this formula, one from the Materials Project in space group P-3m1 too but with its atoms arranged differently, lies 5 meV per atom below the crystal.", "The ground state's bands, in r²SCAN+rVV10, touch or overlap only slightly, and that functional can close a real gap.", "Spin–orbit coupling takes the ground state's density of states at the Fermi level from 0.06 to 0.03 per eV per atom."]}, "run_times": {"this_property": ["Our DFT code, r²SCAN+rVV10 single point with density of states (9 atoms, 300 k-points, 1,296-point k-mesh for the density of states): 35 s on 16 vCPUs (Intel Xeon)."]}}